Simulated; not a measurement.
{"formula": "Sr11P10", "space_group": "Immm", "property": "spin–orbit splittings at the band edges", "method": {"name": "r²SCAN with spin–orbit coupling", "program": "dft", "known_error": "In our tests on 11 semiconductors with no atom heavier than tellurium, r²SCAN's split-off energies were typically 5% under the measured ones (in Carrier and Wei, arXiv:cond-mat/0403409), while its gaps are usually too narrow, and its spin splittings have had only one test against measurement (Sakano et al., arXiv:1205.3005)."}, "notes": ["The bands, and so the gap, were made self-consistent with spin–orbit coupling, with no atom moved.", "The crystal has an inversion, which with time reversal keeps every level twofold, so no band's spins are split.", "Coordinates of k are in the reciprocal axes of the conventional cell."], "caution": "The crystal's structure or ground state is in some doubt; see the notes after the results.", "values": {"r²SCAN_gap_without_the_coupling_eV": 0.46, "r²SCAN_gap_with_the_coupling_eV": 0.46, "valence_top_at": "zone-boundary point k = (0, 0, 1)", "conduction_bottom_at": "zone-boundary point k = (0.5, 0.5, 0)", "valence_spin_splitting_meV": 0, "valence_spin_splitting_coefficient_α_eV_Å": 0, "conduction_spin_splitting_meV": 0, "conduction_spin_splitting_coefficient_α_eV_Å": 0}, "structure": {"cell": {"a": 11.022, "b": 11.552, "c": 17.386}, "sites": [["Sr", "4i", 0, 0, 0.3534], ["Sr", "8l", 0, 0.2529, 0.1858], ["Sr", "8l", 0, 0.3197, 0.3885], ["Sr", "8m", 0.2501, 0, 0.1967], ["Sr", "8m", 0.3257, 0, 0.4001], ["Sr", "8n", 0.1772, 0.1655, 0], ["P", "4e", 0.3968, 0, 0], ["P", "4g", 0, 0.3468, 0], ["P", "4i", 0, 0, 0.1152], ["P", "4j", 0.5, 0, 0.2557], ["P", "8n", 0.4019, 0.3714, 0], ["P", "16o", 0.2156, 0.2155, 0.3077]], "relaxed_in": "r²SCAN+rVV10", "starting_structure": "a guess, made by putting other elements into a known structure and scaling its cell"}, "ground_state": {"method": "r²SCAN+rVV10", "program": "dft", "energy_above_hull_meV_per_atom": 29, "magnetic_order": "none"}, "notes_on_the_results": {"notes": ["Without the coupling, neither edge is a threefold level that lies clear of the other bands, so no split-off energy is given.", "The remaining notes are on the crystal's structure and ground state.", "In r²SCAN+rVV10, a gap as narrow as this crystal's is often half the real one, or less."]}, "run_times": {"this_property": ["r²SCAN single point (42 atoms, 2×2×2 k-mesh): 15 s on 4 vCPUs (AMD EPYC).", "r²SCAN single point (42 atoms, 48 k-points): 19 s on 16 vCPUs (AMD EPYC).", "r²SCAN single point with band energies, 3 runs (42 atoms, 3×3×3 k-mesh): from 23 s (bands at 31 k-points) to 64 s (bands at 30 k-points) on 16 vCPUs, summing to 1.9 min.", "r²SCAN+SOC single point with band energies (42 atoms, 16 k-points, with a search for the band edges over many further k-points): 41 s on 16 vCPUs (AMD EPYC).", "Together these used 47 vCPU-minutes."]}}